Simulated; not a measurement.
{"formula": "Rb2LiRuF6", "space_group": "Fm-3m", "property": "effective masses", "method": {"name": "r²SCAN without spin–orbit coupling or phonons, as the bare bands' conductivity masses, averaged over each edge's carriers at 300 K", "program": "The DFT code and BoltzTraP2 26.3.1"}, "notes": ["The distance to the next band is the least at one k-point, among the states within 0.1 eV of the edge.", "The masses are averaged over magnetic domains.", "The moments are held in their order, which a real crystal may have lost at 300 K. Another order, even of nearly the same energy, can halve or double a heavy mass.", "Values are capped at 50 mₑ. A heavier mass is only rough, and the interpolation's noise can make it far too light.", "The remaining notes are on the crystal's structure and ground state.", "r²SCAN can choose the wrong magnetic order, or give one to a crystal that really has none."], "caution": "Some of these results are doubtful; see the notes after them.", "values": {"electron_mass_mₑ": "over 50", "electron_density_of_states_mass_mₑ": 35, "effective_density_of_conduction_states_at_300_K_per_cm3": 5.2e+21, "distance_to_the_next_conduction_band_of_its_spin_eV": 1.42, "hole_mass_mₑ": 12, "hole_density_of_states_mass_mₑ": 11, "effective_density_of_valence_states_at_300_K_per_cm3": 8.6e+20, "distance_to_the_next_valence_band_of_its_spin_eV": 0.0}, "structure": {"cell": {"a": 8.242}, "sites": [["Rb", "8c", 0.25, 0.25, 0.25], ["Li", "4a", 0, 0, 0], ["Ru", "4b", 0.5, 0.5, 0.5], ["F", "24e", 0.2556, 0, 0]], "relaxed_in": "r²SCAN", "starting_structure": "a calculated one from the Materials Project"}, "ground_state": {"method": "r²SCAN", "program": "dft", "energy_above_hull_meV_per_atom": 13, "magnetic_order": "antiferromagnetic", "kind_of_order_is_decided_in_this_method": false}, "notes_on_the_results": {"notes": ["Electrons: 590 mₑ in all directions. Their density-of-states mass, with all bands and valleys, is 34.9 mₑ. At the edge's own wavevector, the next band of its spin lies 1.63 eV higher. Among the states within 0.1 eV of the edge, that vertical distance falls to about 1.42 eV.", "The gap of these bands, 0.81 eV, is well under HSE06's, 2.66, so their edges may be other states than the real ones, or have other shapes.", "The magnetic cell is twice as large as the crystal's primitive cell. That folds the bands, so the next band can be the same one, brought from another wavevector.", "The remaining notes are on the crystal's structure and ground state.", "The magnetic order is undecided, since the lowest states are too close to rank with confidence.", "A distortion to a lower symmetry strains the crystal by up to 0.7% and shifts atoms by up to 0.03 Å, which is averaged out in the structure that is given.", "Without a U, the gap in r²SCAN of a compound with moments on an open d shell can be several times too narrow.", "The ground state leaves out spin–orbit coupling, which is strong on Ru, and can change or remove the moments, and with them the order and any gap."], "on_the_method": {"known_error": "We have no test on magnets or on bands as narrow as its electrons' and holes', whose masses depend strongly on the functional, and whose real carriers often hop as small polarons."}}, "run_times": {"this_property": ["r²SCAN single point with band energies, 5 runs (20 atoms, 150 k-points, spin-polarised): from 13 s (bands at 42 k-points) to 52 s (bands at 320 k-points) on 16 vCPUs (Intel Xeon), summing to 2.6 min.", "BoltzTraP2, band interpolation and Boltzmann transport (20 atoms, 10 bands, 138 irreducible k-points): 4 s on 4 vCPUs (AMD EPYC).", "Together these used 42 vCPU-minutes."]}}